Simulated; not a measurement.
{"formula": "Cu2V2O7", "space_group": "Fdd2", "property": "barrier to an ion's migration", "of": {"ion": "Cu", "charge": 2, "mechanism": "vacancy", "path": "the easiest"}, "method": {"name": "HSE06 in a supercell, on paths from nudged elastic bands in the learned potential PET-OMat", "program": "The DFT code, with UPET 0.3.1 and ASE 3.30 for the paths", "known_error": "In our tests on 21 barriers of charged defects in insulators, nearly all of them vacancies, HSE06 missed the measured one by 0.16 eV on average and was too low in 17, where r²SCAN missed by 0.13 eV; none of those tests was on a magnet."}, "notes": ["The barrier is the least energy, above the lowest form of one isolated vacancy, at which the hops that were found join into an endless path. The energy to make the vacancy, its binding to other defects, and zero-point motion are left out.", "The potential's own figures and the size corrections come from structures that the learned potential PET-OMat relaxed and DFT didn't. The potential was trained on PBE, and has no notion of charge.", "Each energy has its own size correction, for the strain between the defect and its periodic copies, which the potential finds in a cell of 264 atoms. By a sum over point charges, the charge's interaction with its copies makes the barrier too high by about 0.4 eV divided by the static permittivity, which wasn't calculated.", "HSE06 samples the supercell's whole zone with one special k-point.", "The search follows a limited number of forms and hops, and can miss a lower path.", "Fixed settings of the search for hops, unless a run says otherwise: BFGS relaxes the defect's forms to 0.015 eV/Å or for 150 steps, whichever comes first. Each hop is first relaxed halfway along, in up to 5 of the roomiest ways past the atoms in between. Only hops that may bear on a barrier, and a few more, get a band, by one of those ways. Another way gets one only if its middle lies below that band's top, so a lower way can be missed. A band starts with 5 to 9 images between its ends, and has springs of 1 eV/Å² and the improved tangent. FIRE moves it to 0.3 eV/Å or for 25 steps, and then, with its top image climbing and looser limits for the others, to 0.04 eV/Å or for 80 steps. A band that passes a resting place is split there. A top image that hasn't settled is then moved on its own, by BFGS. A hop is given up if its ends relax to other places, if over 0.12 eV/Å is left on its top image, or if an atom jumps over 2.2 Å between images. In a larger cell BFGS relaxes each form and saddle to 0.01 eV/Å or for 110 steps, with a saddle kept from moving along its unstable mode, or along its band if none is found. It counts as lost there if its fastest atom's distance to one of its 4 nearest neighbours changes by over 0.3 Å. Any band still running 120 minutes into the search is stopped, and so is any relaxation at 180 minutes.", "Fixed settings of the denser bands in PET-OMat: up to 12 hops that still have no saddle, and may decide the easiest path or the barrier that was asked for, get such bands from two starts, and keep the lower. Those have 7 to 35 images between their ends, whatever number the run has set, and springs of 5 eV/Å². FIRE moves them whole for up to 250 steps, and only then do their top images climb, by BFGS. They are given up 220 minutes into the search, and in this potential the search's other two limits on time are 180 minutes longer than usual.", "Fixed settings of DFT's correction of a hop: it takes up to 10 quasi-Newton steps, which start from the potential's force constants and move no atom over 0.2 Å. They end once the next is predicted to change the energy by under 0.02 eV, or 0.06 after the last that is allowed, and that change is added. A saddle whose first forces reach 0.15 eV/Å (rms) is also tested by a step off it, if any step is left. HSE06 takes its own such steps after the semilocal functional's, from that one's geometry and force constants wherever it has settled the cell.", "The remaining notes are on the crystal's structure and ground state.", "A real form can lie above another if it is made at high pressure or temperature. DFT can also misrank two forms, as r²SCAN puts rutile above anatase, and hcp Co above bcc.", "r²SCAN can choose the wrong magnetic order, or give one to a crystal that really has none."], "caution": "Some of these results are doubtful; see the notes after them.", "values": {"barrier_eV": 1.09, "path_crosses_the_crystal": "along ⟨101⟩, or along a like direction in a separate row", "hops_calculated_in_DFT": [{"between": "two Cu sites", "length_Å": 3.14, "saddle_above_the_lowest_form_eV": 1.09}], "neighbours_of_the_moving_ion": {"at_the_limiting_saddle": "3 O at 1.82 to 1.92 Å", "nearest_other_atom_there": "O at 2.27 Å", "nearest_O_there_had_they_not_moved": "1.46 to 2.54 Å", "nearest_O_when_it_is_on_its_lattice_site": "4 at 1.90 to 1.95 Å"}, "size_correction_in_the_barrier_eV": -0.04, "by_the_learned_potential_alone": {"barrier_eV": 0.78, "energies_along_the_limiting_hop_without_size_correction_eV": [0.0, 0.23, 0.62, 0.82, 0.56, 0.17, 0.0], "limiting_hop_bows_by_Å": 0.7}}, "structure": {"cell": {"a": 8.594, "b": 20.524, "c": 6.371}, "sites": [["Cu", "16b", 0.1184, 0.0851, 0], ["V", "16b", 0.0958, 0.3002, 0.7309], ["O", "8a", 0, 0, 0.3985], ["O", "16b", 0.0562, 0.248, 0.2713], ["O", "16b", 0.0586, 0.3563, 0.5279], ["O", "16b", 0.0987, 0.0883, 0.7036]], "relaxed_in": "r²SCAN", "starting_structure": "a measured one from the Crystallography Open Database"}, "ground_state": {"method": "r²SCAN", "program": "dft", "energy_above_hull_meV_per_atom": 8, "magnetic_order": "antiferromagnetic"}, "notes_on_the_results": {"notes": ["The supercell has 66 atoms and repeats every 8.6 Å, with the crystal's lattice held. The vacancy is made by removing Cu²⁺, against a uniform background charge, so no polaron goes with it. The lattice is r²SCAN's, and HSE06's own could give another barrier. The potential has no notion of charge, so its own energies may be those of another charge.", "The path that was followed crosses the crystal along ⟨101⟩. With other hops, which only the potential followed here and puts no higher than the limiting one, a path crosses the crystal in all three directions.", "For comparison, r²SCAN by the DFT code puts the limiting saddle 1.10 eV above the same form of the vacancy, with the same correction for the cell's size, where HSE06 has 1.09.", "The supercell's net moment is 1.0 μB with the vacancy at rest, and 1.0 at the saddle, where the moving Cu has 0.7. Each was started from one pattern of spins, and other states of the spins or orbitals, which weren't searched, could shift the barrier. Hops that differ only in the spins of their two sites count as one, so another of them may be lower.", "On the vacancy as r²SCAN had relaxed it, HSE06 found forces of 0.70 eV/Å (rms), and took 2 steps, which moved atoms by up to 0.06 Å. On the saddle as r²SCAN had relaxed it, HSE06 found forces of 0.74 eV/Å (rms), and took 3 steps, which moved atoms by up to 0.15 Å.", "Of 6 candidate hops, the potential has a finished band for 3. With no correction for the cell's size, it has the limiting hop's top at 0.82 eV. The lowest hops that this calculation left to the potential are one of 4.04 Å in the ab plane, with its top at 0.74 eV; one of 5.35 Å along ⟨101⟩, at 1.22 eV. Those with no finished band include one of 5.37 Å along ⟨011⟩, whose roughly relaxed middle lies at 1.35 eV.", "HSE06's barrier was sought only for the easiest path. In the semilocal functional, the easiest path takes 1.10 eV, and joining hops into one network in all three directions takes 1.14 eV without a size correction, by a calculation that rests partly on structures which only the potential relaxed.", "For such a defect a potential can be much farther from DFT than for a simple ion in a salt. To the potential this lattice is squeezed, with a mean pressure of 4.7 GPa, which can shift its own values. PET-OMat learned the oxides and fluorides of V with a Hubbard U. PET-OMat takes no spins as input, and learned mostly from parallel ones.", "In the supercell the potential has 0.82 eV for the saddle that limits its own easiest path, and on the same structures, with no atom moved, a second potential, MACE-MPA-0, has 0.75 eV.", "The remaining notes are on the crystal's structure and ground state.", "The crystal lies 8 meV per atom above another structure of this formula, a measured one (COD 9009357) in space group C2/c.", "Without a U, the gap in r²SCAN of a compound with moments on an open d shell can be several times too narrow."]}, "run_times": {"this_property": ["PBEsol+U single point, 2 runs (22 atoms, 9 k-points, spin-polarised): 10 to 11 s each on 4 vCPUs (AMD EPYC).", "PBEsol+U search for the lowest filling of the orbitals (22 atoms, 9 k-points, spin-polarised, light settings): 17 s on 4 vCPUs (AMD EPYC).", "HSE06 single point, 10 runs (spin-polarised): from 25 s (22 atoms, 9 k-points) to 1.7 min (65 atoms, 1 k-point, charged cell) on 16 vCPUs (AMD EPYC), summing to 12 min.", "r²SCAN single point, 7 runs (spin-polarised): from 15 s (22 atoms, 9 k-points) to 43 s (65 atoms, 1 k-point, charged cell) on 4 vCPUs (AMD EPYC), summing to 3.8 min.", "The learned potential PET-OMat, relaxations and nudged elastic bands for a vacancy's hops, then single points of the smaller cell in MACE-MPA-0 (65 atoms, at least 3 paths, minima and saddles relaxed again with 263 atoms): 3.8 min on 16 vCPUs (Intel Xeon).", "The learned potential PET-OMat, finite-difference Hessian to precondition DFT's steps, 2 runs (65 atoms): 32 to 33 s each on 4 vCPUs (Intel Xeon).", "r²SCAN single point, 2 runs (65 atoms, 1 k-point, spin-polarised, charged cell): 41 to 44 s each on 4 vCPUs (AMD EPYC).", "Together these used 4.8 vCPU-hours."]}}